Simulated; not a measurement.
{"formula": "La2Zr2O7", "space_group": "Cmc2_1", "property": "relaxed structure and formation energy", "method": {"name": "r²SCAN", "program": "dft", "known_error": "On oxides and halides in our tests, it missed measured formation enthalpies by 0.07 eV per atom and volumes by 1% on average. Its competing phases and elements may have used one too. Put on one zero, their energies agreed within 0.13 meV per atom in nine of ten, but about one magnetic run in fifty ended in another state."}, "notes": ["The hull is built from a list of measured and predicted phases of these elements, in the same method. Most of those were relaxed by a learned potential and then loosely by DFT, which in a few left the potential's cell as it was.", "In our tests the cohesive energies of 22 transition metals missed by 0.4 eV per atom on average, and a compound carries its elements' errors in proportion.", "A label such as La1 counts that element's sites, in the structure's order.", "The formation energy is relative to double hcp La, ω-Zr (lower in r²SCAN than its usual form) and O₂ molecules.", "The gap in r²SCAN is typically 20 to 30% too narrow, by our tests."], "values": {"formation_energy_eV_per_atom": -3.731, "energy_above_hull_meV_per_atom": 70, "cohesive_energy_eV_per_atom": 7.29, "band_gap_eV": 4.26, "gap_is_direct": true, "least_direct_gap_eV": 4.26, "density_g_per_cm3": 5.83, "volume_Å3_per_atom": 14.82, "magnetic_order": "none", "dimensions_of_bonding": 3, "is_polar": true, "nearest_neighbours_Å": {"Zr–O": 2.02, "La–O": 2.36}, "neighbours": {"La1": "10 O (9 at 2.49 to 2.88 and 1 at 3.28 Å) [2 more O at 3.52 Å]", "La2": "6 O at 2.36 to 2.53 Å", "Zr1 and Zr2": "6 O at 2.02 to 2.21 Å [ZrO₆ octahedron, angles 80 to 106°]", "O1": "2 Zr at 2.08 Å (159° apart) and 3 La (1 at 2.58, 1 at 2.72 and 1 at 3.28 Å)", "O2": "2 Zr at 2.06 Å (165° apart) and 1 La at 2.55 Å", "O3 and O4": "1 Zr at 2.07 to 2.08 Å and 3 La at 2.36 to 2.53 Å", "O5 and O6": "2 Zr at 2.02 to 2.17 Å (147 to 169° apart) and 2 La at 2.58 to 2.88 Å", "O7": "2 Zr at 2.11 and 2.21 Å (148° apart) and 2 La at 2.49 Å"}, "shortest_distances_of_other_pairs_Å": {"La–Zr": 3.39}, "lowest_mixture_of_other_formulas": [{"formula": "La4Zr3O12", "space_group": "P-1", "share_of_atoms": 0.864, "formation_energy_eV_per_atom": -3.744, "structure_is_by_analogy": true}, {"formula": "ZrO2", "space_group": "P2_1/c", "share_of_atoms": 0.136, "formation_energy_eV_per_atom": -3.742, "structure_is_from": "the Materials Project"}], "energy_above_that_mixture_meV_per_atom": 13}, "measured": ["Measured on La2Zr2O7 (pyrochlore, Fd-3m): density 6.05 g/cm³ (ceramic, theoretical X-ray density, XRD lattice constant).", "Measured on La2Zr2O7 (Fd-3m): density 5940 kg/m³, or 5.94 g/cm³.", "Measured on La2Zr2O7 (Fd-3m): formation enthalpy -4102 kJ/mol, or -3.865 eV/atom (powder, 298 K, high-temperature oxide melt drop solution calorimetry).", "Measured on La2Zr2O7 (Fd-3m): formation enthalpy -4102 kJ/mol (powder, 298 K, high-temperature oxide melt drop solution calorimetry).", "Measured on La2Zr2O7 (Fd-3m): volume 14.26 Å³/atom (diffraction).", "Measured on La2Zr2O7 (Fd-3m): volume 14.35 Å³/atom (diffraction)."], "structure": {"cell": {"a": 4.087, "b": 27.558, "c": 5.79}, "sites": [["La", "4a", 0, 0.0566, 0], ["La", "4a", 0, 0.2161, 0.4416], ["Zr", "4a", 0, 0.3423, 0.4534], ["Zr", "4a", 0, 0.4461, 0.9679], ["O", "4a", 0, 0.0415, 0.4389], ["O", "4a", 0, 0.1483, 0.9399], ["O", "4a", 0, 0.2849, 0.6849], ["O", "4a", 0, 0.2898, 0.195], ["O", "4a", 0, 0.3901, 0.7405], ["O", "4a", 0, 0.4114, 0.2746], ["O", "4a", 0, 0.4861, 0.6374]], "relaxed_in": "r²SCAN", "before_relaxation": {"source": "a guess, made by putting other elements into another crystal's structure, and relaxing or resizing it with learned potentials", "space_group": "Cmc2_1", "cell": {"a": 4.08, "b": 27.6, "c": 5.783}, "sites": [["La", "4a", 0, 0.0567, 0], ["La", "4a", 0, 0.2157, 0.4505], ["Zr", "4a", 0, 0.3417, 0.4572], ["Zr", "4a", 0, 0.4463, 0.9695], ["O", "4a", 0, 0.0413, 0.4373], ["O", "4a", 0, 0.1482, 0.9345], ["O", "4a", 0, 0.285, 0.6891], ["O", "4a", 0, 0.2885, 0.2022], ["O", "4a", 0, 0.3904, 0.7392], ["O", "4a", 0, 0.4115, 0.2751], ["O", "4a", 0, 0.4859, 0.636]]}}, "notes_on_the_results": {"notes": ["DFT reaches this structure both by itself and after a learned potential has taken the relaxation's first steps. No distortion of lower symmetry was looked for, except any that an order of spins or orbitals brings, so the crystal may be unstable against one.", "Through its 10 O, La1 shares faces with 2 La and 4 Zr, edges with 2 La and 4 Zr, and corners with 2 La. Through its 6 O, La2 shares edges with 6 La and 1 Zr, and corners with 4 Zr. Through its 6 O, Zr1 shares faces with 2 La, an edge with 1 La, and corners with 4 La and 4 Zr (Zr–O–Zr 147 to 169°). Through its 6 O, Zr2 shares faces with 2 La, edges with 4 La, and corners with 6 Zr (Zr–O–Zr 147 to 169°).", "The crystal lies 70 meV per atom above another structure of this formula, a measured one (COD 2002248) in space group Fd-3m. That structure has a formation energy of −3.801 eV per atom and 14.4 Å³ per atom, and is listed with 22 atoms in its primitive cell. On its own mesh of k-points, that structure's gap is 4.6 eV in r²SCAN.", "The relaxed crystal is itself among the listed phases, one built by analogy with a form of La₂Ti₂O₇.", "No moments survive from a start with parallel spins.", "The band gap is direct, at Γ. The valence bands are as high at the zone-boundary point k = (0, 1, 0), to within 0.01 eV. Here k is in the reciprocal axes of the conventional cell."]}, "run_times": {"relaxation_and_ground_state": ["The learned potential PET-MAD, first guess at the structure, which DFT may not use (22 atoms): 15 s on 4 vCPUs (AMD EPYC).", "r²SCAN single point, 2 runs (22 atoms, 40 k-points, spin-polarised): 24 to 25 s each on 4 vCPUs (AMD EPYC).", "r²SCAN single point (22 atoms, 189 k-points): 16 s on 16 vCPUs (AMD EPYC).", "r²SCAN relaxation (22 atoms, 40 k-points, 9 steps): 21 s on 16 vCPUs (AMD EPYC).", "r²SCAN relaxation (22 atoms, 20 k-points, 5 steps): 21 s on 4 vCPUs (AMD EPYC).", "r²SCAN single point with band energies (22 atoms, 40 k-points, bands at 44 k-points): 13 s on 16 vCPUs (AMD EPYC).", "r²SCAN single point with band energies (22 atoms, 40 k-points, bands at 8 k-points): 24 s on 4 vCPUs (AMD EPYC).", "Together these used 21 vCPU-minutes."]}}